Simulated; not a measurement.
{"formula": "AgSnGeO5", "space_group": "C2/c", "property": "altermagnetism and spin splitting", "method": {"name": "r²SCAN", "program": "dft", "known_error": "Its classing of a given order agreed with a second analysis for all 137 antiferromagnets in our tests, so it is as sure as the calculated order and structure."}, "notes": ["The values leave out spin–orbit coupling.", "The remaining notes are on the crystal's structure and ground state.", "r²SCAN can choose the wrong magnetic order, or give one to a crystal that really has none."], "caution": "The crystal's structure or ground state is in some doubt; see the notes after the results.", "structure": {"cell": {"a": 6.484, "b": 9.037, "c": 7.499, "beta": 113.47}, "sites": [["Ag", "4e", 0, 0.3231, 0.25], ["Sn", "4a", 0, 0, 0], ["Ge", "4e", 0, 0.6863, 0.25], ["O", "4e", 0, 0.0886, 0.25], ["O", "8f", 0.1372, 0.1957, 0.6425], ["O", "8f", 0.1783, 0.4298, 0.9305]], "relaxed_in": "r²SCAN", "starting_structure": "a calculated one from the Alexandria database"}, "values": {"is_altermagnet": false, "largest_spin_moment_within_a_sphere_μB": 0.45}, "ground_state": {"method": "r²SCAN", "program": "dft", "energy_above_hull_meV_per_atom": 62, "magnetic_order": "antiferromagnetic"}, "notes_on_the_results": {"notes": ["In the calculated order, spins are parallel out to 4.08 Å, and opposed in all of the Ag–Ag pairs at 4.93 Å and in all at 5.56 Å. The real crystal's pattern can be another.", "It isn't an altermagnet, since a translation takes one spin's atoms to the other's, which makes the two spins' bands the same at every k-point. None of the orders that were searched is one.", "The remaining notes are on the crystal's structure and ground state.", "Without a U, the gap in r²SCAN of a compound with moments on an open d shell can be several times too narrow."]}}